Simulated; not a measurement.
{"formula": "CuCoCrF6", "space_group": "P-31c", "property": "effective masses", "method": {"name": "r²SCAN+U without spin–orbit coupling or phonons, as the bare bands' conductivity masses, averaged over each edge's carriers at 300 K", "program": "The DFT code and BoltzTraP2 26.3.1"}, "notes": ["A carrier's mass is the harmonic mean over directions.", "The distance to the next band is the least at one k-point, among the states within 0.1 eV of the edge.", "A density-of-states mass is that of one band with both spins which would hold as many carriers.", "The moments are held in their order, which a real crystal may have lost at 300 K. Another order, even of nearly the same energy, can halve or double a heavy mass.", "These masses can depend strongly on the U, and with the same U two codes differed by a quarter in one of our tests. Real carriers in such a crystal may hop as small polarons, which are left out.", "Coordinates of k are in the reciprocal axes of the conventional cell.", "The remaining notes are on the crystal's structure and ground state.", "In our tests on five chlorides and bromides, the gap in r²SCAN with a U was up to 1.5 eV too narrow. We have tested no fluoride, whose gap may be several eV too narrow.", "r²SCAN+U can choose the wrong magnetic order, or give one to a crystal that really has none."], "caution": "Some of these results are doubtful; see the notes after them.", "values": {"electron_mass_mₑ": 6.7, "electron_masses_by_direction_mₑ": {"in the ab plane": 9.2, "along c": 4.3}, "electron_density_of_states_mass_mₑ": 11, "effective_density_of_conduction_states_at_300_K_per_cm3": 8.6e+20, "conduction_bottom_at": "near k = (0.45, −0.23, 0.35)", "distance_to_the_next_conduction_band_of_its_spin_eV": 0.0, "distance_to_the_conduction_bottom_of_the_other_spin_eV": 0.18, "hole_mass_mₑ": 13, "hole_masses_by_direction_mₑ": {"in the ab plane": 16, "along c": 9.3}, "hole_density_of_states_mass_mₑ": 18, "effective_density_of_valence_states_at_300_K_per_cm3": 1.9e+21, "valence_top_at": "M", "distance_to_the_next_valence_band_of_its_spin_eV": 0.0, "distance_to_the_valence_top_of_the_other_spin_eV": 0.14}, "structure": {"cell": {"a": 5.225, "c": 9.051}, "sites": [["Cu", "2b", 0, 0, 0], ["Co", "2c", "1/3", "2/3", 0.25], ["Cr", "2d", "2/3", "1/3", 0.25], ["F", "12i", 0.017, 0.3584, 0.6353]], "relaxed_in": "r²SCAN+U (U = 2.3 eV on Co and 1 eV on Cr)", "starting_structure": "a calculated one from the Alexandria database"}, "ground_state": {"method": "r²SCAN+U", "program": "dft", "energy_above_hull_meV_per_atom": 111, "magnetic_order": "ferromagnetic", "kind_of_order_is_decided_in_this_method": false}, "notes_on_the_results": {"notes": ["The gap of these bands, 0.83 eV, is well under HSE06's, 2.42, but HSE06 can overstate the gaps of such compounds, so either may be the nearer.", "The remaining notes are on the crystal's structure and ground state.", "The magnetic order is undecided, since the lowest states are too close to rank with confidence.", "The gap depends on the order: in r²SCAN+U and on the same k-points, another state, with opposed spins and no net moment, has a gap that is 0.09 eV wider."], "on_the_method": {"known_error": "We have no test on magnets or on bands as narrow as its electrons' and holes', whose masses depend strongly on the functional and the U, and whose real carriers often hop as small polarons."}}, "run_times": {"this_property": ["r²SCAN+U single point with band energies, 6 runs (18 atoms, 196 k-points, spin-polarised): from 11 s (bands at 1 k-point) to 44 s (bands at 320 k-points) on 16 vCPUs (AMD EPYC), summing to 2.8 min.", "BoltzTraP2, band interpolation and Boltzmann transport (18 atoms, 14 bands, 330 irreducible k-points): 13 s on 4 vCPUs (AMD EPYC).", "Together these used 46 vCPU-minutes."]}}